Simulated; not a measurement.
{"formula": "Cu2AgAu8", "space_group": "Cmmm", "property": "optical response and colour of a metal", "method": {"name": "r²SCAN", "program": "dft", "known_error": "In our tests on 21 metals, its reflectance near 633 nm missed the measured one by 4 percentage points in the median, but by 19 to 28 in copper, TiN and AuAl₂, and in an earlier test by 38 in VN."}, "notes": ["The spectrum is that of independent particles, without local fields or spin–orbit coupling. The free electrons' damping isn't calculated, but taken as 0.1 eV. The transitions between bands are smeared by 0.1 eV, and their lifetimes, which would smooth peaks and dips, are left out.", "A reflectance is a flat surface's at normal incidence, and the colour is that of its mirror reflection in daylight. They and ε are means over polarisations. The film is free-standing and has that mean ε, and the sunlight is AM1.5G. The sphere is far smaller than the wavelength, and a value for a range is a mean over photon energy.", "r²SCAN puts the filled d bands of Au too high, so any transitions from them begin too low, in a true metal by some tenths of an eV.", "The lowest plasmon is taken as the first energy at which ε₁ rises through zero with an ε₂ under 2, or under 5 if that zero is sharp."], "values": {"unscreened_plasma_energy_of_free_electrons_eV": 6.62, "least_unscreened_plasma_energy_over_polarisations_eV": 6.45, "polarisation_of_plasmon_and_onset": "none, as they are those of the mean ε", "lowest_plasmon_eV": null, "interband_onset_eV": null, "reflectance_percent": {"450 nm": 51, "550 nm": 62, "633 nm": 75, "650 nm": 78}, "permittivity_at_633_nm": {"ε1": -11, "ε2": 7.4}, "interband_ε2": {"0.5 eV": 133, "0.75 eV": 57, "1 eV": 28, "1.25 eV": 15, "1.5 eV": 10, "2 eV": 6.9, "3 eV": 7.9, "5 eV": 4.4}, "plasmonic_quality_−ε1/ε2_at_633_nm": 1.6, "colour_CIELAB": {"L*": 84, "a*": 5, "b*": 12, "C*": 13}, "sunlight_absorbed_by_an_opaque_piece_percent": 24, "daylight_through_a_10_nm_film_percent": 43, "width_of_hyperbolic_range_eV": 0.0, "absorption_of_a_small_sphere_in_water_um2_per_um3": {"400 to 700 nm": 28, "700 to 1350 nm": 2.2}, "mean_interband_ε2_from_800_to_2500_nm": 40}, "structure": {"cell": {"a": 8.264, "b": 10.964, "c": 4.149}, "sites": [["Cu", "4i", 0, 0.1115, 0], ["Ag", "2c", 0.5, 0, 0.5], ["Au", "4h", 0.1649, 0, 0.5], ["Au", "4j", 0, 0.2453, 0.5], ["Au", "8p", 0.1763, 0.3648, 0]], "relaxed_in": "r²SCAN", "starting_structure": "a calculated one from the Alexandria database"}, "ground_state": {"method": "r²SCAN", "program": "dft", "energy_above_hull_meV_per_atom": 65, "magnetic_order": "none"}, "notes_on_the_results": {"notes": ["The free electrons' plasma energy is 6.62 eV (6.7 along a, 6.4 along b and 6.7 along c). The mean ε₁ first rises through zero at 5.76 eV, but with an ε₂ of 3.8 that is too damped to count as a plasmon. With such a loss a zero counts only if its width is under a fifth of its energy, and this one's width is more than that energy. The mean ε has no plasmon up to 23 eV.", "The mean ε₂ of the transitions between bands is already over 1 at 0.3 eV, the lowest energy that is looked at, so no onset is given.", "The absorption of a small sphere of it in water has no strong, clear peak between 0.5 and 5 eV, but rises to 89 μm² per μm³ by 5 eV. The sphere's plasmon needs ε₁ near −3.5 and a small ε₂.", "From 5.58 eV to 6.05 eV, ε₁ is negative for one polarisation and positive for another. But to count as hyperbolic it has to be larger in size than ε₂ in both, and no such range is 0.05 eV wide. Within that stretch it comes nearest at 5.71 eV, where ε is −0.25 + 4.1i along a, −0.17 + 3.8i along b and 0.24 + 3.7i along c."]}, "run_times": {"this_property": ["r²SCAN single point with independent-particle optics (11 atoms, 336 k-points, 168-point k-mesh for the optics, 163 bands, k·p interpolation between the k-points): 2.7 min on 4 vCPUs (Intel Xeon)."]}}